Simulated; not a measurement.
{"formula": "Y2Mg2Fe", "space_group": "I4/mmm", "property": "magnetocrystalline anisotropy and orbital moments", "method": {"name": "r²SCAN with spin–orbit coupling, in the projected form, by second variation, summed by tetrahedra", "program": "dft", "known_error": "On 20 ferromagnetic metals in our tests, given their measured structures and orders, it had the measured easy direction for 16 and the anisotropy constant within a factor of two for 10, but another order can reverse its sign. r²SCAN has no unique form for spins that can tilt. On 60 random magnets with small cells, in the DFT code but with smearing, older PAW data and coarser k-meshes, the spin–orbit part in its multicollinear form, which we trust less, differed from the projected form's by a median of 21%, and had the other sign for 6. In the projected form, second variation came within 10% of self-consistent runs for 56 of the 58 of those that had both."}, "notes": ["The anisotropy is for 0 K, and includes the dipolar energy. We haven't tested the orbital moments against measurements.", "The remaining notes are on the crystal's structure and ground state.", "r²SCAN puts the magnetic metals Cr, Fe and Co too low in energy beside many of their compounds, so one that has been made can seem unstable, most of all where that element is among its competing phases.", "r²SCAN can give a metal moments that are too large, or that the real one lacks, and can choose the wrong order."], "values": {"anisotropy_constant_MJ_per_m3": -0.89, "anisotropy_energy_meV_per_magnetic_atom": -0.67, "easy_plane_at_right_angles_to": "c", "direction_is_clear_of_the_k_point_error": true, "orbital_moments_μB": {"spins along c": {"Y": -0.006, "Fe": 0.038}, "spins along a": {"Y": -0.003, "Fe": 0.062}}}, "structure": {"cell": {"a": 3.452, "c": 20.279}, "sites": [["Y", "4e", 0, 0, 0.4148], ["Mg", "4e", 0, 0, 0.2034], ["Fe", "2a", 0, 0, 0]], "relaxed_in": "r²SCAN", "starting_structure": "a guess, made by putting other elements into a known structure and scaling its cell"}, "ground_state": {"method": "r²SCAN", "program": "dft", "energy_above_hull_meV_per_atom": 112, "magnetic_order": "antiferromagnetic"}, "notes_on_the_results": {"notes": ["In the calculated order, spins are parallel out to 10.36 Å, and opposed in all of the Fe–Fe pairs at 10.43 Å and in none at 10.92 Å. The real crystal's pattern can be another.", "Spin–orbit coupling is added to the collinear state by second variation. In r²SCAN the spin moments within atomic spheres are Y ±0.19, Fe ±2.69 μB.", "The spins lie in the plane at right angles to c. Along c they cost 0.67 meV per magnetic atom more, so K = −0.89 MJ/m³, to within about 0.04 from the k-points and how they are summed.", "In meV per magnetic atom, the energy along a less that along c is made of −0.57 from spin–orbit coupling in second variation with smearing, −0.05 from removing the smearing and −0.04 from the dipolar fields between the atoms (without a sample's shape). Half the change in each element's spin–orbit energy is Y +0.05, Mg +0.00, Fe −0.62. That splits what two elements cause together equally between them, and would add up to the first part if second order were exact.", "Orbital moments are means over a site's atoms, projected on orthogonalised (Löwdin) atomic orbitals, in second variation, and positive where parallel to the atom's spin.", "The dipolar part is summed over the spin density of the run without spin–orbit coupling. It leaves out each atom's field on itself, taking an atom to be all the points that lie nearest to it.", "In its projected form, r²SCAN sees the spin density only along the direction that is being tested, so a tilt of the spins away from that direction has no exchange field.", "The finest k-mesh has 1,296 points. The directions' energies are summed on it by tetrahedra, which have no smearing but converge more slowly with the k-mesh. The density, the spin and orbital moments and the elements' shares have a Gaussian smearing of 0.1 eV. The PAW data and the cutoff, of 561 eV, are the defaults of the DFT code."]}, "run_times": {"this_property": ["r²SCAN single point (10 atoms, 162 k-points, spin-polarised): 17 s on 4 vCPUs (Intel Xeon).", "NumPy and SciPy, dipolar sum over the spin density: 4 s on 4 vCPUs (Intel Xeon).", "r²SCAN single point with force-theorem magnetic anisotropy, continued from the converged state, 2 runs (10 atoms, 162 k-points, spin-polarised): 51 s and 3.0 min (1,296-point k-mesh for the non-self-consistent bands) on 4 vCPUs (Intel Xeon).", "Together these used 17 vCPU-minutes."]}}